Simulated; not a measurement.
{"property": "binding energies and charge levels of a defect pair", "host": "rutile TiO₂", "formula": "TiO2", "space_group": "P4_2/mnm", "defect": "a vacancy of Ti next to an interstitial H", "symbol": "v_Ti–H_i", "method": "The defects' values and the gaps are calculated by DFT, and not measured. The main ones are the hybrid HSE06's, with r²SCAN's beside them where those were obtained. The program is the DFT code, a plane-wave PAW code, at 420 eV, with one mean-value k-point in each supercell. In every functional the cell is held at r²SCAN's lattice, and the host's sites and the distances between them are r²SCAN's. At each charge r²SCAN relaxed many starts in the small cell (sites, bonds made or broken, spins and random moves), and the best of those in the main cell. HSE06 then relaxed the best few at the charges that might be stable, with further starts where a carrier might settle on one atom. Charged cells have Kumagai and Oba's correction (Phys. Rev. B 89, 195205), by our own code, with the static permittivity. Band edges are the perfect crystal's in the same functional, a hybrid's from a coarse mesh plus r²SCAN's change to a fine one, and they aren't shifted to the measured gap. As a check of the size, r²SCAN's lowest structures were relaxed again in the large cell. There is no spin–orbit coupling, dispersion term or vibrational energy. Each run's spin is collinear and fixed. Open shells with no net spin were tried only on dangling bonds in a covalent crystal, or where some moments had turned over by themselves. Holes on separate anions were mostly tried only with parallel spins, so their net spin is undecided.", "known_error": "Against 60 measured levels of pairs, most of them in Si and none a deep one in an oxide, this method's HSE06 missed by 0.09 eV on average and by at most 0.42, so close levels or spins may be in the wrong order, and 14 of the 60 came out metastable or at or beyond a band's edge. Against 18 measured binding energies HSE06 missed by 0.21 eV on average and by at most 0.74, nearly always binding too strongly. Other functionals' values weren't checked against measurements. Levels in wide-gap oxides and nitrides are probably less sure, since they move with the share of exact exchange. The large cell moved about 95% of r²SCAN's levels and bindings by 0.09 eV or less, though it tends to move a layered host's further. Searching 61 defects again, with three times the random moves, found a lower state in HSE06 for 5 of them, by 0.2 to 0.5 eV, and at 7 of 183 stable charges.", "definitions": "The two parts are nearest neighbours of their kinds of site, and an interstitial lies beside its partner or on an atom beside it. A binding energy is the separate parts' energy less the pair's, so it's positive where they attract. At a fixed charge the parts share it in the cheapest way that their counted states allow, which may leave a hole (h⁺) or an electron (e⁻) to the crystal. At a given Fermi level each has its own stable charge, and electrons come and go at that level. A neutral defect is the lowest of its neutral state and its charged ones with their carriers given to the crystal, at the band's edge or self-trapped. Each charge has the lowest sites, shape and spin that were found for it, so a level may join states on unlike sites. Levels are thermodynamic. Stable charges, structures and unlabelled values are HSE06's. A level at or just beyond an edge is of a localised state, and may lie inside the real gap, above all where HSE06's is too narrow. Another functional's values are for the same charges, from its own valence band, and may lie outside its own gap. They're left out where no such state was obtained in it, or its lowest isn't counted. A state isn't counted if a carrier has over 30% of its weight spread on the far half of the atoms, so shallow, hydrogen-like levels are missing, and such a donor or acceptor shows as charged across the gap. Nor is one in which the host breaks down at an extreme charge, by joining its anions with more holes than the parts bring or by further atoms leaving their sites, though most that have a milder charge's shape do count, as do most pairs with v_O at +2. Such states weren't searched in full. A state's energy is its cell's less the perfect cell's, with its electrons exchanged at the valence band's top and no reservoir for its atoms. Its nearest atoms are in Å from its middle. An atom's moment is the spin in its share of the cell, which can be a neighbour's dangling bond's. A small v is a vacancy.", "notes_with_values_in_HSE06_unless_they_name_another_method": ["Some of these results are doubtful; see the notes after them."], "band_gap_eV": {"HSE06": 3.38, "r2SCAN": 2.22}, "binding_energies": {"at_fixed_charge": [{"reaction": "v_Ti(0) + H_i(+1) → v_Ti–H_i(+1)", "binding_eV": {"HSE06": 0.39, "r2SCAN": 0.45, "r2SCAN_in_the_large_cell": 0.52}}, {"reaction": "v_Ti(-4) + H_i(+1) → v_Ti–H_i(-3)", "binding_eV": {"HSE06": 0.59, "r2SCAN": 0.63, "r2SCAN_in_the_large_cell": 0.71}}], "by_fermi_level_in_HSE06": [{"fermi_level": "the host's own trapped hole's", "reaction": "v_Ti(0) + H_i(+1) → v_Ti–H_i(+1)", "binding_eV": {"HSE06": 0.39}}, {"fermi_level": "mid-gap", "reaction": "v_Ti(-4) + H_i(+1) → v_Ti–H_i(-3)", "binding_eV": {"HSE06": 0.59}}, {"fermi_level": "the host's own trapped electron's", "reaction": "v_Ti(-4) + H_i(0) → v_Ti–H_i(-3) + e⁻", "binding_eV": {"HSE06": 0.47}}], "between_neutral_defects_in_HSE06": {"binding_eV": {"HSE06": 2.29}, "with_their_carriers_in_the_crystal": []}}, "stable_charges_in_HSE06": [1, -3], "charge_transition_levels": [{"transition": "(+1/-3)", "above_valence_band_eV": {"HSE06": 1.02, "r2SCAN": 0.26, "r2SCAN_in_the_large_cell": 0.3}, "below_conduction_band_in_HSE06_eV": 2.36}], "levels_of_metastable_charges_between": [{"transition": "(+1/0)", "above_valence_band_eV": {"HSE06": 1.27, "r2SCAN": 0.52}, "below_conduction_band_in_HSE06_eV": 2.11}, {"transition": "(0/-1)", "above_valence_band_eV": {"HSE06": 1.18, "r2SCAN": 0.47}, "below_conduction_band_in_HSE06_eV": 2.2}, {"transition": "(-1/-2)", "above_valence_band_eV": {"HSE06": 1.35}, "below_conduction_band_in_HSE06_eV": 2.03}, {"transition": "(-2/-3)", "above_valence_band_eV": {"HSE06": 0.29}, "below_conduction_band_in_HSE06_eV": 3.09}], "parts_alone": {"v_Ti": {"stable_charges_in_HSE06": [0, -4], "charge_transition_levels": [{"transition": "(0/-4)", "above_valence_band_eV": {"HSE06": 1.07, "r2SCAN": 0.31, "r2SCAN_in_the_large_cell": 0.35}, "below_conduction_band_in_HSE06_eV": 2.31}], "levels_of_metastable_charges_between": [{"transition": "(0/-1)", "above_valence_band_eV": {"HSE06": 1.39, "r2SCAN": 0.64, "r2SCAN_in_the_large_cell": 0.67}, "below_conduction_band_in_HSE06_eV": 1.99}, {"transition": "(-1/-2)", "above_valence_band_eV": {"HSE06": 1.24, "r2SCAN": 0.56, "r2SCAN_in_the_large_cell": 0.48}, "below_conduction_band_in_HSE06_eV": 2.15}, {"transition": "(-2/-3)", "above_valence_band_eV": {"HSE06": 1.35, "r2SCAN": 0.38}, "below_conduction_band_in_HSE06_eV": 2.03}, {"transition": "(-3/-4)", "above_valence_band_eV": {"HSE06": 0.32, "r2SCAN": -0.36}, "below_conduction_band_in_HSE06_eV": 3.07}]}, "H_i": {"stable_charges_in_HSE06": [1, 0], "charge_transition_levels": [{"transition": "(+1/0)", "above_valence_band_eV": {"HSE06": 3.16}, "below_conduction_band_in_HSE06_eV": 0.22}]}}, "states": [{"method": "HSE06", "charge": 1, "stable_for_fermi_levels_eV": [0.0, 1.02], "net_spin_μB": 2, "structure": "One O lies between the sites, with 1 O at 1.19 Å. One H lies between the sites, with 1 O at 0.98 Å. A 3-fold site of O is empty, 1.32 Å from the O and 2.48 Å from the H. A 6-fold site of Ti is empty, 1.18 Å from the O and 1.54 Å from the H. The two empty sites are 1.95 Å apart. Those two atoms are 2.35 Å apart. Of the host's other atoms, these have drawn apart: Ti–O from 1.95 to 2.56 Å. Its largest moments, in μB, are 1.04 on O and 0.83 on O.", "energy_eV": {"HSE06": 2492.93}, "of_which_Kumagai_Oba_correction_eV": -0.161, "nearest_atoms": ["O -0.16 -0.89 0.21", "H -0.38 1.42 -0.17", "O -1.03 1.20 -0.87", "O -1.27 -1.04 0.60", "O 1.23 1.64 0.68", "O -1.13 1.10 2.32", "O 0.82 -0.80 2.42", "Ti -0.36 0.31 -2.47", "Ti 2.33 -2.34 -0.73", "O -1.57 3.36 0.71", "Ti -2.61 2.47 -0.75", "O 1.24 -3.00 0.70", "O 1.21 1.50 -2.22", "O 1.18 -2.94 -2.17", "O 2.96 -1.20 -2.19", "O 2.98 -1.21 0.68", "Ti 2.10 2.36 -0.77"], "next_state_found": {"method": "HSE06", "higher_by_eV": {"HSE06": 0.11}, "net_spin_μB": 2, "structure": "One O lies between the sites, with 1 O at 1.18 Å. One H lies between the sites, with 1 O at 0.98 Å. A 6-fold site of Ti is empty, 1.22 Å from the O and 1.64 Å from the H. A 3-fold site of O is empty, 1.25 Å from the O and 2.57 Å from the H. The two empty sites are 1.95 Å apart. Those two atoms are 2.21 Å apart. Of the host's other atoms, these have drawn apart: O–Ti from 1.95 to 2.61 Å. Its largest moments, in μB, are 1.03 on O and 0.86 on O."}}, {"method": "HSE06", "charge": 0, "stable_for_fermi_levels_eV": null, "net_spin_μB": 1, "structure": "One O lies between the sites, with 1 O at 1.29 Å and 1 Ti at 2.26 Å. One H lies between the sites, with 1 O at 0.97 Å. A 6-fold site of Ti is empty, 1.71 Å from the O and 1.35 Å from the H. A 3-fold site of O is empty, 1.12 Å from the O and 2.77 Å from the H. The two empty sites are 1.98 Å apart. Those two atoms are 2.55 Å apart. Its largest moments, in μB, are 0.56 on O and 0.38 on O.", "energy_eV": {"HSE06": 2494.2}, "of_which_Kumagai_Oba_correction_eV": 0}, {"method": "HSE06", "charge": -1, "stable_for_fermi_levels_eV": null, "net_spin_μB": 0, "structure": "One H lies between the sites, with 1 O at 0.97 Å. A 6-fold site of Ti is empty, 1.25 Å from the H. Of the host's other atoms, these have drawn together: O–O from 2.78 to 1.44 Å.", "energy_eV": {"HSE06": 2495.382}, "of_which_Kumagai_Oba_correction_eV": 0.168}, {"method": "HSE06", "charge": -2, "stable_for_fermi_levels_eV": null, "net_spin_μB": 1, "structure": "One H lies between the sites, with 1 O at 0.97 Å. A 6-fold site of Ti is empty, 1.14 Å from the H. Its largest moments, in μB, are 0.86 on O.", "energy_eV": {"HSE06": 2496.736}, "of_which_Kumagai_Oba_correction_eV": 0.332}, {"method": "HSE06", "charge": -3, "stable_for_fermi_levels_eV": [1.02, 3.38], "net_spin_μB": 0, "structure": "One H lies between the sites, with 1 O at 0.97 Å. A 6-fold site of Ti is empty, 1.14 Å from the H.", "energy_eV": {"HSE06": 2497.026}, "of_which_Kumagai_Oba_correction_eV": 0.477, "nearest_atoms": ["H -0.34 -0.32 0.32", "O -0.60 -0.62 1.21", "O -1.14 1.79 -0.32", "O 1.81 -1.16 -0.32", "O -0.63 -0.65 -1.94", "O 1.31 1.29 -1.97", "O 1.32 1.30 1.35", "Ti 0.42 0.39 2.56", "Ti -2.03 -2.06 1.15", "O -2.86 -1.09 -0.32"], "next_state_found": {"method": "HSE06", "higher_by_eV": {"HSE06": 0.09}, "net_spin_μB": 0, "structure": "One H lies between the sites, with 1 O at 0.97 Å. A 6-fold site of Ti is empty, 1.16 Å from the H."}}], "search": {"charges_tried": [-5, -4, -3, -2, -1, 0, 1, 2], "r2SCAN_relaxations_in_the_small_cell": 511, "r2SCAN_relaxations_in_the_main_cell": 45, "HSE06_relaxations": 29}, "host_crystal": {"lattice": "relaxed in r²SCAN", "primitive_cell_Å": ["0.0000 0.0000 2.9535", "4.5969 0.0000 0.0000", "0.0000 4.5969 0.0000"], "atoms_Å": ["Ti 0.0000 0.0000 0.0000", "Ti 2.2985 2.2985 1.4767", "O 1.4004 1.4004 0.0000", "O 3.1965 3.1965 0.0000", "O 0.8980 3.6989 1.4767", "O 3.6989 0.8980 1.4767"], "static_permittivity_in_r2SCAN_xx_yy_zz": ["taken as 300, since a polar vibration is very soft", "taken as 300, since a polar vibration is very soft", "taken as 300, since a polar vibration is very soft"], "supercells": {"small": {"atoms": 78, "nearest_image_Å": 9.7}, "main": {"atoms": 144, "nearest_image_Å": 12.8, "matrix": [[3, 0, 2], [-3, 2, 0], [-3, 0, 2]], "k_point": [0.23, -0.23, 0.25]}, "large": {"atoms": 324, "nearest_image_Å": 16.4}}}, "notes_on_the_results": {"notes_with_values_in_HSE06_unless_they_name_another_method": ["This host has a very soft polar vibration, so its defects' energies depend more than most on the cell and the lattice.", "v_Ti–H_i(+1) has more of the host's atoms off their sites than at -3, so its further carriers may be held by the rearranged host as much as by the defect.", "v_Ti–H_i(0) has more of the host's atoms off their sites than at -3, so its further carriers may be held by the rearranged host as much as by the defect.", "v_Ti–H_i(+2) has a state in which atoms of the host have joined or left their sites to take the further holes, which isn't counted. It would lie under the less positive charges for a Fermi level below 1.04 eV.", "v_Ti(0) has more of the host's atoms off their sites than at -4, so its further carriers may be held by the rearranged host as much as by the defect.", "As the cell gives it, v_Ti would also take the charge -5 within 0.3 eV of the conduction band. That isn't counted, as those electrons may be the host's own, and so may those of any level as near to that band.", "v_Ti(+1) has a state in which atoms of the host have joined or left their sites to take the further holes, which isn't counted. It would lie under the less positive charges for a Fermi level below 1.05 eV.", "In HSE06 the host traps a hole by itself, 0.20 eV from the band's edge, so a further one that a defect holds no more than 0.05 eV deeper isn't counted.", "In HSE06 the host traps an electron by itself, 0.10 eV from the band's edge, so a further one that a defect holds no more than 0.05 eV deeper isn't counted."]}, "run_times": ["search of many r²SCAN relaxations, four at a time, in the small cell, 13 runs (77 to 79 atoms): 544 to 3,094 s each on 16 vCPUs (AMD EPYC, Intel Xeon).", "r²SCAN relaxation, in the main cell, 46 runs: 44 to 407 s each on 8 vCPUs (AMD EPYC, Intel Xeon).", "HSE06 band edges, in the primitive cell (6 atoms): 9 s on 32 vCPUs (AMD EPYC).", "r²SCAN band edges, in the primitive cell, 2 runs (6 atoms): 6 to 11 s each on 32 vCPUs (AMD EPYC).", "HSE06 relaxation, in the main cell, 30 runs: 6 to 35 s each on one H100.", "HSE06 relaxation, in the main cell, which ended unfinished: 39 s on one H100.", "r²SCAN relaxation, in the large cell: 66 s on 32 vCPUs (AMD EPYC).", "r²SCAN relaxation, in the large cell, 2 runs: 7 to 16 s each on one H100."]}